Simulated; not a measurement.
{"formula": "Pb2ZrTiO6", "space_group": "R3m", "property": "a dopant's or impurity's charge states, levels and formation energy", "of": {"defect": "Si on Pb's site", "site": ["Pb", "3a", 0, 0, 0]}, "series": ["Guests on Pb's site in Pb2ZrTiO6 (R3m)", "Si on Pb's site in different crystals"], "results": {"r²SCAN": {"method": {"name": "r²SCAN supercell at one k-point, searched from several starting structures in PBEsol, corrected for its size, and set against HSE06's band edges, with the energies of the states that are stable or nearly so from a larger supercell of 130 atoms", "program": "VASP 6.6.1 for the supercells and the alignment of the band edges, and our DFT code for the host's permittivities, gap in HSE06 and competing phases, with our own scripts for the search, the relaxations and the size correction", "known_error": "As it's run here, against 16 measured levels of s and p elements on a site (12 in Si or Ge), this method was 0.09 eV off on average, or 7% of the gap (34% at worst), where guessing mid-gap is 31% off. That passed our mark. It gave no value for 2 more. The tests of the method as it's run here weren't blind: the calculation, and our rules for which values count, were refined after results on those cases had been seen, though nothing was fitted to them. Formation energies were checked only for 8 interstitial 3d metals in Si, and were 0.43 eV (16%) from measured ones on average, and mostly too low.", "formation_energies": "They are VASP's, all lowered by 0.14 eV, which is our DFT code's difference from it on single points at a charge of +2, each with its own elements. That is because VASP's PAW files here are lighter."}, "values": {"host_band_gap_in_HSE06_eV": 3.88, "stable_charges": [2, 0], "transition_levels": [{"charges": "+2/0", "above_valence_band_eV": 2.81, "below_conduction_band_eV": 1.07}], "formation_energy_with_fermi_level_at_valence_band_top_eV": {"+2": -1.33, "+1": 1.95, "0": 4.29}, "formation_energy_with_fermi_level_in_mid_gap_eV": 2.55, "growth_for_these_energies": {"favours_the_defect": "most", "chemical_potentials_from_elements_at_0_K_eV": {"Si": -4.39, "Pb": 0.0}, "in_equilibrium_with": ["the phases into which the crystal would decompose, in its place", "elemental Pb", "solid PbO from the Materials Project", "solid Pb₂SiO₄ from the Materials Project"]}, "capture_of_a_carrier": {"charge_before": 0, "captures": "hole", "zero_phonon_line_eV": 2.35, "relaxation_energy_eV": 1.08, "mean_phonon_energy_meV": 67, "huang_rhys_factor": 16.2, "classical_barrier_to_nonradiative_capture_eV": 0.37, "emission_peak_if_radiative_eV": 1.27, "emission_width_at_300_K_eV": 0.68}}, "bader_charges": {"method": "Bader's partition of r²SCAN's density in our DFT code, on VASP's structures and spins, in units of e. They are usually much smaller than formal charges.", "by_the_cell's_charge": {"+2": {"guest": 3.29, "atom_that_it_replaces": 1.39, "nearest_neighbours": [{"element": "O", "count": 4, "mean_charge": -1.54, "in_the_perfect_crystal": -1.3}]}, "0": {"guest": 1.76, "atom_that_it_replaces": 1.39, "nearest_neighbours": [{"element": "O", "count": 3, "mean_charge": -1.51, "in_the_perfect_crystal": -1.31}]}}}, "second_code": {"method": "Our DFT code repeated the stable states in r²SCAN as single points on VASP's structures and spins, with its own PAW files and its own energies of the elements. It then searched each for a lower electronic state, with the spin free and the atoms held. The structures, the band edges, any change in a larger supercell and any hydrogen-like estimate are taken from the first calculation, so those aren't checked.", "levels_above_valence_band": {"(+2/0)": {"VASP_eV": 2.81, "dft_eV": 2.85, "difference_as_percent_of_the_gap": 1.0}}, "formation_energy_from_the_elements_in_mid_gap": {"VASP_eV": -1.7, "dft_eV": -1.84, "difference_as_percent": -8.0}, "search_by_charge": {"+2": "It found no state more than 0.05 eV lower.", "0": "It found no state more than 0.05 eV lower."}}}, "HSE06": {"method": {"name": "HSE06 supercell at one k-point, with the atoms relaxed from where r²SCAN left them after a search in PBEsol, and also from where the other hybrid did, and corrected for its size, with r²SCAN's changes of energy in a larger supercell of 130 atoms", "program": "Our DFT code, after the semilocal runs in VASP 6.6.1, with our own scripts for the search, the relaxations and the size correction", "known_error": "As it's run here, against 18 measured levels of s and p elements on a site (13 in Si or Ge), this method was 0.08 eV off on average, or 9% of the gap (36% at worst), and mostly too high, where guessing mid-gap is 32% off. That passed our mark. The tests of the method as it's run here weren't blind: the calculation, and our rules for which values count, were refined after results on those cases had been seen, though nothing was fitted to them."}, "values": {"host_band_gap_eV": 3.92, "stable_charges": [2, 0], "transition_levels": [{"charges": "+2/0", "above_valence_band_eV": 2.89, "below_conduction_band_eV": 1.03}]}}, "DD-RSH-CAM": {"method": {"name": "DD-RSH-CAM supercell at one k-point, with the atoms relaxed from where r²SCAN left them after a search in PBEsol, and also from where the other hybrid did, and corrected for its size, with r²SCAN's changes of energy in a larger supercell of 130 atoms", "program": "Our DFT code, after the semilocal runs in VASP 6.6.1, with our own scripts for the search, the relaxations and the size correction", "known_error": "As it's run here, against 16 measured levels of s and p elements on a site (13 in Si or Ge), this method was 0.10 eV off on average, or 10% of the gap (42% at worst), and mostly too high, where guessing mid-gap is 31% off. That passed our mark. It gave no value for 2 more. The tests of the method as it's run here weren't blind: the calculation, and our rules for which values count, were refined after results on those cases had been seen, though nothing was fitted to them."}, "values": {"host_band_gap_eV": 4.42, "stable_charges": [2, 0], "transition_levels": [{"charges": "+2/0", "above_valence_band_eV": 3.21, "below_conduction_band_eV": 1.21}]}}}, "agreement": "The functionals r²SCAN, HSE06 and DD-RSH-CAM agree that this defect can turn positive (a donor level), and that it is stable at a charge of +2 and 0. A level counts here however deep it is, and needn't dope the crystal. The one level that can be compared is (+2/0): r²SCAN, HSE06 and DD-RSH-CAM put it 72%, 74% and 73% of the way up their gaps, and differ by 2% of the gap. These results aren't independent: the hybrids start from r²SCAN's structures and spins, or from each other's, and try no other charge, and r²SCAN takes HSE06's band edges.", "formation_energy_from_the_elements_in_mid_gap": {"about": "The guest comes from its element at 0 K, and any atom that it replaces returns to its own, so no compound limits their chemical potentials. The Fermi level is in the middle of HSE06's gap, and each method has its own lowest charge there. The elements have r²SCAN's structures and magnetic orders in each method, but for weak moments and moves worth under 0.05 eV, and any change that r²SCAN found in a larger supercell is added in each. Unless it's noted otherwise, the r²SCAN and rev-vdW-DF2 values are VASP's, shifted by our DFT code's difference from it on single points in r²SCAN. The HSE06 value comes from the same code and supercells as its levels, with no dispersion forces. The rev-vdW-DF2 value comes from single points in VASP on r²SCAN's structures and spins, at each charge within 0.5 eV of the lowest in r²SCAN. HSE06's and rev-vdW-DF2's formation energies haven't been checked against measurements.", "r²SCAN": {"program": "VASP, shifted towards our DFT code", "charge": 2, "energy_eV": -1.84}, "HSE06": {"program": "our DFT code", "charge": 2, "energy_eV": -2.25, "by_charge_with_fermi_level_at_valence_band_top_eV": {"+2": -6.17, "0": -0.4}}, "rev-vdW-DF2": {"program": "VASP, shifted towards our DFT code", "charge": 2, "energy_eV": -1.56}, "agreement": {"on_the_sign": "they agree", "spread_eV": 0.69, "spread_as_percent_of_the_mean_size": 37}}, "explaining_quantities": {"about": "These are for the first supercell, and the charges that came out stable, except those whose energy is only an estimate. Each functional relaxes from the last one's structure, and stops once it's predicted to gain under 8 meV more (16 in r²SCAN, after its first step), so distances may be a few hundredths of an Å off its own minimum, or still the last one's. One k-point can split bonds that should be equal, by as much as 6% for a soft centre in a narrow gap, and so a splitting of that size doesn't show a real distortion. A guest's move off its site may be false too. Orbitals are Kohn–Sham ones at the supercell's one k-point, which misses the band edges, and count from that functional's own valence-band top with no correction for the cell's charge, so they aren't transition levels. The nearest atoms needn't all be bonded.", "host_band_edges_on_r²SCAN's_structure_with_the_mean_potentials_aligned": {"r²SCAN": {"valence_band_top_eV": 0.0, "conduction_band_bottom_eV": 2.99}, "HSE06": {"valence_band_top_eV": -0.43, "conduction_band_bottom_eV": 3.45}}, "host_static_permittivity_in_r²SCAN_principal_values": [30.0, 177.4, 177.4], "r²SCAN": {"moments_and_shares": "within VASP's atomic spheres", "nearest_atoms_of_the_replaced_atom_Å": {"O": [2.47, 2.47, 2.47, 2.91, 2.91, 2.91, 2.92, 2.92, 2.93]}, "by_charge": {"+2": {"nearest_atoms_Å": {"O": [1.61, 1.63, 1.64, 1.68, 3.25, 3.37], "Ti": [2.65], "Zr": [2.9], "Pb": [3.32]}, "guest_off_its_site_Å": 1.15, "largest_move_of_a_host_atom_Å": 1.3, "the_cell's_moment_μB": 0, "highest_filled_orbital": {"eV": -0.18, "percent_on_the_guest": 0}, "lowest_empty_orbital": {"eV": 2.94, "percent_on_the_guest": 0}}, "0": {"nearest_atoms_Å": {"O": [1.76, 1.79, 1.79, 3.21, 3.22, 3.27], "Ti": [2.69], "Zr": [3.26, 3.27]}, "guest_off_its_site_Å": 0.76, "largest_move_of_a_host_atom_Å": 0.22, "the_cell's_moment_μB": 0, "highest_filled_orbital": {"eV": 1.52, "percent_on_the_guest": 49}, "lowest_empty_orbital": {"eV": 3.08, "percent_on_the_guest": 0}}}}, "HSE06": {"moments_and_shares": "Hirshfeld's and Voronoi's, in our DFT code", "nearest_atoms_of_the_replaced_atom_Å": {"O": [2.42, 2.43, 2.43, 2.92, 2.92, 2.92, 2.93, 2.93, 2.93]}, "by_charge": {"+2": {"nearest_atoms_Å": {"O": [1.61, 1.63, 1.64, 1.68, 3.28, 3.39], "Ti": [2.66], "Zr": [2.9], "Pb": [3.33]}, "guest_off_its_site_Å": 1.13, "largest_move_of_a_host_atom_Å": 1.32, "the_cell's_moment_μB": 0, "highest_filled_orbital": {"eV": -0.21, "percent_on_the_guest": 0}, "lowest_empty_orbital": {"eV": 3.91, "percent_on_the_guest": 0}}, "0": {"nearest_atoms_Å": {"O": [1.77, 1.79, 1.8, 3.22, 3.22, 3.27], "Ti": [2.72], "Zr": [3.25, 3.26]}, "guest_off_its_site_Å": 0.71, "largest_move_of_a_host_atom_Å": 0.23, "the_cell's_moment_μB": 0, "highest_filled_orbital": {"eV": 1.51, "percent_on_the_guest": 58}, "lowest_empty_orbital": {"eV": 4.06, "percent_on_the_guest": 0}}}}, "DD-RSH-CAM": {"moments_and_shares": "Hirshfeld's and Voronoi's, in our DFT code", "nearest_atoms_of_the_replaced_atom_Å": {"O": [2.4, 2.41, 2.41, 2.93, 2.93, 2.93, 2.94, 2.94, 2.94]}, "by_charge": {"+2": {"nearest_atoms_Å": {"O": [1.6, 1.62, 1.62, 1.66, 3.34], "Ti": [2.68], "Zr": [2.91, 3.4], "Pb": [3.31]}, "guest_off_its_site_Å": 1.14, "largest_move_of_a_host_atom_Å": 1.36, "the_cell's_moment_μB": 0, "highest_filled_orbital": {"eV": -0.22, "percent_on_the_guest": 0}, "lowest_empty_orbital": {"eV": 4.56, "percent_on_the_guest": 0}}, "0": {"nearest_atoms_Å": {"O": [1.75, 1.77, 1.78, 3.22, 3.23, 3.28], "Ti": [2.71], "Zr": [3.25, 3.26]}, "guest_off_its_site_Å": 0.71, "largest_move_of_a_host_atom_Å": 0.23, "the_cell's_moment_μB": 0, "highest_filled_orbital": {"eV": 1.71, "percent_on_the_guest": 60}, "lowest_empty_orbital": {"eV": 4.72, "percent_on_the_guest": 0}}}}}, "structure": {"host": {"relaxed_in": "r²SCAN", "relaxed_by": "our DFT code", "cell": {"a": 5.734, "c": 14.243}, "sites": [["Pb", "3a", 0, 0, 0], ["Pb", "3a", 0, 0, 0.4975], ["Zr", "3a", 0, 0, 0.7297], ["Ti", "3a", 0, 0, 0.2297], ["O", "9b", 0.1667, 0.8333, 0.2936], ["O", "9b", 0.1768, 0.8232, 0.7988]], "starting_structure": "a calculated one from the Materials Project"}, "defect_in_r²SCAN": {"supercell_vectors_Å": [[5.734, -6.621, -4.748], [-2.867, 8.276, -4.748], [5.734, 6.621, 4.748]], "the_16_nearest_atoms_from_the_guest_by_charge_Å": {"+2": [["O", 0.49, -1.03, -1.14], ["O", -1.3, 0.97, 0.19], ["O", 1.15, 0.89, 0.75], ["O", -0.37, -1.11, 1.21], ["Ti", -0.27, 0.41, 2.6], ["Zr", -0.35, -2.87, -0.21], ["O", -2.06, -2.14, -1.3], ["Pb", 2.76, -1.49, 1.08], ["O", 2.86, 0.58, -1.67], ["Zr", 2.71, 2.06, -0.17], ["O", 1.08, 2.98, -1.39], ["Zr", -3.0, 2.09, -0.2], ["Pb", -3.27, -1.23, 1.31], ["O", 1.01, -0.34, 3.59], ["O", -3.3, 0.53, -1.71], ["O", -1.82, -0.18, 3.32]], "0": [["O", 1.23, 0.72, 1.03], ["O", 0.02, -1.44, 1.06], ["O", -1.26, 0.69, 1.08], ["Ti", -0.03, -0.01, 2.69], ["O", 2.92, 0.0, -1.33], ["O", 1.45, 2.56, -1.31], ["Zr", -2.83, 1.61, 0.1], ["Zr", -0.01, -3.27, 0.08], ["O", -1.52, 2.58, -1.31], ["O", 1.48, -2.6, -1.32], ["O", -1.56, -2.6, -1.25], ["Zr", 2.88, 1.62, 0.13], ["O", -3.05, -0.01, -1.3], ["Pb", 2.91, -1.75, 1.58], ["Pb", 0.12, 3.48, 1.52], ["Pb", -3.01, -1.73, 1.62]]}}}, "notes": {"on all the methods": ["Charges from +2 to −2 were calculated, in a supercell of 60 atoms whose images lie 10.0 Å apart. There, at one mean-value k-point, away from Γ, VASP relaxed 86 defect structures with PBEsol, and then, with r²SCAN, the best at each charge that the defect held. A relaxation stops, often at its first step in the second functional, once it is predicted to gain under 4 meV more in the first or 8 meV in the second (16 after its first step), and that gain is counted. One that runs out of steps may have up to 50 meV left. The size correction (after Kumagai and Oba) uses a static permittivity of 30 to 177 by axis. Of the structures in PBEsol, 36 began from random distortions on the reported site, at charges of +2, +1 and 0, and three of these came to no usable end. Where PBEsol left other forms near the best there, the lowest few were relaxed in r²SCAN too. Last, three in PBEsol began from the best structure of a nearby charge. That stage, with its finds carried to nearby charges, lowered the first supercell's own state by 0.24 eV at +2. Each of two sites of Pb had its own search through the charges. The numbers here are for the site Pb1, on which the defect costs least in r²SCAN, to within 0.1 eV, in mid-gap.", "At a charge of +1 at least one starting structure didn't settle, or moved atoms too far out for this cell, and is left out.", "The levels on the other site are only for information, and are from r²SCAN's energies in the first supercell, counted from HSE06's valence-band top. On Pb2 it costs 0.66 eV more in mid-gap, and has (+2/0) at 2.64 eV.", "An electron that might trap itself beside it wasn't sought.", "Only the nearest neighbours are listed, so longer bonds may be left out.", "An element's sites are numbered in the order in which the structure lists them.", "Every value leaves out spin–orbit coupling, which in r²SCAN narrows the host's gap by 0.03 eV (1%).", "The host was relaxed with its symmetry kept. On a coarser k-mesh that both codes took, VASP's gap with the supercell's PAW files differs from our DFT code's in HSE06 by −0.056 eV (−1.4%), and in DD-RSH-CAM by +0.013 eV (+0.3%). The conduction-band bottom is set by our DFT code's gap, so depths below it from VASP's cells would change by as much against VASP's own.", "DD-RSH-CAM's share of exact exchange comes from the electronic permittivity in r²SCAN, and wasn't made self-consistent. Fitted to the screening in the random-phase approximation on r²SCAN's bands, its inverse range is 1.40 Å⁻¹.", "The search can still miss a lower structure. In 91 settled defects of a random sample, twelve further random starting structures at each charge that they held lowered the least energy at some Fermi level by over 0.1 eV in 11, in r²SCAN's first supercell. The median of those falls was 0.4 eV (17% of the gap), and the largest 1.9 eV. Counting unstable charges too, 27 of 424 states fell by over 0.1 eV. This record's values include no such further random structures.", "At a charge of +2, the stage with random starts replaced the search's earlier state, for a gain of under 0.5 eV. That earlier state didn't go on to any larger supercell or hybrid, where it could be the lower. ", "To scale any error here, 0.1 eV is 2.6% of this crystal's gap in HSE06. The tests and other runs of ours that the methods' notes cite mostly used earlier builds of the programs."], "on r²SCAN": ["Aligned by the mean electrostatic potential, HSE06's valence-band top lies 0.43 eV below r²SCAN's, and its conduction-band bottom 0.46 eV above r²SCAN's, whose gap is 2.99 eV with the supercell's settings. Unless it is said below, a deep level stays put while those edges move, so its depth changes by that edge's shift.", "With r²SCAN, VASP also relaxed the states that are stable or nearly so in a larger supercell, of 130 atoms whose images lie 12.8 Å apart, and corrected them likewise. That changed their energies by +0.14 eV at +2, −0.06 eV at +1 and −0.06 eV at 0. The results include those changes, while the structures and the relaxation that follows a capture are the first cell's. Any other charge takes the change of the nearest one that was repeated. Counting from the valence-band top, the first cell alone gave (+2/0) at 2.91 eV. A still larger cell might move the formation energy by up to as much again, either way.", "The level (+2/0) takes more than one electron at once (negative U), and there the charge +1 lies 0.46 eV higher.", "At a charge of 0, it has 3 O at 1.76 to 1.79 Å, where Pb had 9 O at 2.44 to 2.92 Å (of which 6 O are now 3.21 to 3.31 Å away), and lies 0.8 Å off the site. At a charge of +2, it has 4 O at 1.61 to 1.68 Å, where Pb had 9 O at 2.44 to 2.92 Å (of which 5 O are now 3.25 to 4.03 Å away), and lies 1.2 Å off the site, and one O atom has moved 1.3 Å towards the defect's site.", "These energies put the crystal 31 meV per atom above its competing phases of other formulas, so it is taken as level with them, which narrows the chemical potentials' range or fixes them.", "At a charge of 0 the defect can capture a hole from the valence-band top, which frees 2.35 eV. The atoms then move, by 2.6 amu^½ Å in mass-weighted distance, and give 1.08 eV to phonons, so the emission peaks at 1.27 eV. Of that relaxation, 0.33 eV is the correction for the cell's size, mostly for the ions' polarisation beyond it. The motion and its forces are only those within the cell. By the forces that set off that motion, the phonons' mean energy is 67 meV, and so the Huang–Rhys factor is 16. That makes the band 0.63 eV wide at half its height in the cold, and 0.68 eV at 300 K. The two states' parabolas cross 0.37 eV up, which is the classical barrier to capture without light. Any error in HSE06's gap passes into these energies. This capture is at the level (+1/0), 2.35 eV above the valence-band top and 1.53 eV below the conduction-band bottom. That isn't among the levels above, since the state at a charge of +1 misses being stable by 0.46 eV where it comes nearest. In that state, with one unpaired electron and 56% of the atoms' spin on one Si, it has 3 O at 1.66 Å, where Pb had 9 O at 2.44 to 2.92 Å (of which 6 O are now 3.23 to 3.37 Å away), and lies 0.9 Å off the site. Stiff modes rule the phonons' mean energy, so the Huang–Rhys factor is a lower bound. In our tests of an earlier version of this method in GaN, emission peaks were 0.15 to 0.9 eV too low, or 4 to 26% of its gap.", "O₂ is taken as no richer than at 1000 K and 1 bar, and all else is at 0 K. With the Fermi level less than 0.67 eV above the valence-band top its energy is below zero, so it would form until it had pushed the Fermi level back.", "In such a compound of Pb and Ti, HSE06's gap may be too wide as well as too narrow, and the levels' depths err with it. The edges' error also passes into the formation energies of charged states, and of those with a shallow or localised carrier.", "The chemical potentials rest on energies at 0 K in r²SCAN, by our DFT code, of the elements, the host and any competing phases, each relaxed within its symmetry and searched for lower magnetic states in small cells. Those phases were picked from lists of known and predicted crystals by earlier calculations and learned potentials' estimates, so one may have been missed. Unmeasured cells that seem to be only the host with a little of the guest weren't counted."], "on HSE06": ["Our DFT code then relaxed the perfect cell and four of the defect's structures in HSE06, on the same lattice. The perfect cell's atoms moved by up to 0.04 Å, which gained 0.07 eV, and the defect's structures were given the same moves beforehand. The valence-band top and the gap of 3.92 eV are HSE06's by our DFT code for the crystal's own cell, whose atoms were relaxed likewise, but on a k-mesh and with its symmetry kept. That widened the gap by 0.04 eV.", "At each structure's end our DFT code searched for a lower electronic state, with the net spin free. The atoms were held in that search, so it can miss a state that is lower only once they have moved. For the states that count it found none more than 0.03 eV lower.", "At a charge of +2 the defect was also relaxed from the structure and spin that it has in DD-RSH-CAM, which gave no clearly lower state that it holds tightly.", "With r²SCAN, VASP also relaxed the states that are stable or nearly so in a larger supercell, of 130 atoms whose images lie 12.8 Å apart, and corrected them likewise. That changed their energies by +0.14 eV at +2, −0.06 eV at +1 and −0.06 eV at 0. HSE06 wasn't run in that cell, and its energies at those charges are given the same changes. Any other charge takes the change of the nearest one that was repeated.", "As the Fermi level rises through the gap, the defect's charge goes from +2 to 0. (+2/0) lies 2.89 eV above the valence-band top and 1.03 eV below the conduction-band bottom. It takes more than one electron at once (negative U), and there the charge +1 lies 0.48 eV higher. No negative state was found to be stable in the gap.", "Counting from the valence-band top, the study from r²SCAN's energies, in HSE06's gap of 3.88 eV on r²SCAN's structure, has (+2/0) at 2.81 eV.", "At a charge of 0, it has 3 O at 1.77 to 1.80 Å, where Pb had 3 O at 2.40 Å, and lies 0.7 Å off the site. At a charge of +2, it has 4 O at 1.61 to 1.68 Å, where Pb had 3 O at 2.40 Å, and lies 1.1 Å off the site, and one O atom has moved 1.3 Å towards the defect's site.", "The defect's own relaxation in HSE06 gained 0.16 eV at +2, 0.05 eV at +1 and 0.05 eV at 0.", "The following capture's numbers are only for information, and aren't settled, since one of its two states isn't counted as stable. At a charge of 0 the defect can capture a hole from the valence-band top, which frees 2.41 eV. The atoms then move, by 2.9 amu^½ Å in mass-weighted distance, and give 1.27 eV to phonons, so the emission peaks at 1.13 eV. Of that relaxation, 0.35 eV is the correction for the cell's size, mostly for the ions' polarisation beyond it. The motion and its forces are only those within the cell. By the forces that set off that motion, the phonons' mean energy is 69 meV, and so the Huang–Rhys factor is 19. That makes the band 0.70 eV wide at half its height in the cold, and 0.75 eV at 300 K. The two states' parabolas cross 0.25 eV up, which is the classical barrier to capture without light. Any error in HSE06's gap passes into these energies. This capture is at the level (+1/0), 2.41 eV above the valence-band top and 1.51 eV below the conduction-band bottom. That isn't among the levels above, since the state at a charge of +1 misses being stable by 0.48 eV where it comes nearest. In that state, with one unpaired electron and 62% of the atoms' spin on one Si, it has 3 O at 1.66 Å, where Pb had 3 O at 2.40 Å, and lies 0.9 Å off the site.", "In such a compound of Pb and Ti, HSE06's gap may be too wide as well as too narrow, and the levels' depths err with it."], "on DD-RSH-CAM": ["Our DFT code then relaxed the perfect cell and four of the defect's structures in DD-RSH-CAM, on the same lattice. The perfect cell's atoms moved by up to 0.06 Å, which gained 0.17 eV, and the defect's structures were given the same moves beforehand. The valence-band top and the gap of 4.42 eV are DD-RSH-CAM's by our DFT code for the crystal's own cell, whose atoms were relaxed likewise, but on a k-mesh and with its symmetry kept. That widened the gap by 0.05 eV. DD-RSH-CAM's share of exact exchange falls from 100% at short range to 16% at long range, which is the inverse of the crystal's electronic permittivity, and is half way between at 0.3 Å. Where a band edge is made of d levels whose shell isn't full, DD-RSH-CAM's gap can be far too wide: by 1 to 3 eV in the monoxides from MnO to NiO (Liu et al., 2020, J. Phys.: Condens. Matter 32, 015502). In our tests it is 0.7 eV too wide in TiO₂, whose shell is empty, and in LiCoO₂, whose cobalt has no moment, it is 6.5 eV where HSE06 gives 4.2.", "At each structure's end our DFT code searched for a lower electronic state, with the net spin free. The atoms were held in that search, so it can miss a state that is lower only once they have moved. For the states that count it found none more than 0.03 eV lower.", "At a charge of +2 the defect was also relaxed from the structure and spin that it has in HSE06, which gave no clearly lower state that it holds tightly.", "With r²SCAN, VASP also relaxed the states that are stable or nearly so in a larger supercell, of 130 atoms whose images lie 12.8 Å apart, and corrected them likewise. That changed their energies by +0.14 eV at +2, −0.06 eV at +1 and −0.06 eV at 0. DD-RSH-CAM wasn't run in that cell, and its energies at those charges are given the same changes. Any other charge takes the change of the nearest one that was repeated.", "As the Fermi level rises through the gap, the defect's charge goes from +2 to 0. (+2/0) lies 3.21 eV above the valence-band top and 1.21 eV below the conduction-band bottom. It takes more than one electron at once (negative U), and there the charge +1 lies 0.43 eV higher. No negative state was found to be stable in the gap.", "Counting from the valence-band top, the study from r²SCAN's energies, in HSE06's gap of 3.9 eV, has (+2/0) at 2.81 eV. That puts (+2/0) 1.07 eV below HSE06's conduction-band bottom.", "At a charge of 0, it has 3 O at 1.75 to 1.78 Å, where Pb had 3 O at 2.38 Å, and lies 0.7 Å off the site. At a charge of +2, it has 4 O at 1.60 to 1.66 Å, where Pb had 3 O at 2.38 Å, and lies 1.1 Å off the site, and one O atom has moved 1.4 Å towards the defect's site.", "The defect's own relaxation in DD-RSH-CAM gained 0.47 eV at +2, 0.09 eV at +1 and 0.08 eV at 0.", "The following capture's numbers are only for information, and aren't settled, since one of its two states isn't counted as stable. At a charge of 0 the defect can capture a hole from the valence-band top, which frees 2.78 eV. The atoms then move, by 3.1 amu^½ Å in mass-weighted distance, and give 1.30 eV to phonons, so the emission peaks at 1.48 eV. Of that relaxation, 0.36 eV is the correction for the cell's size, mostly for the ions' polarisation beyond it. The motion and its forces are only those within the cell. By the forces that set off that motion, the phonons' mean energy is 70 meV, and so the Huang–Rhys factor is 18. That makes the band 0.71 eV wide at half its height in the cold, and 0.76 eV at 300 K. The two states' parabolas cross 0.42 eV up, which is the classical barrier to capture without light. Any error in DD-RSH-CAM's gap passes into these energies. This capture is at the level (+1/0), 2.78 eV above the valence-band top and 1.64 eV below the conduction-band bottom. That isn't among the levels above, since the state at a charge of +1 misses being stable by 0.43 eV where it comes nearest. In that state, with one unpaired electron and 62% of the atoms' spin on one Si, it has 3 O at 1.65 Å, where Pb had 3 O at 2.38 Å, and lies 0.9 Å off the site."]}, "run_times": ["HSE06 single point, with a search for lower states, in our DFT code, 2 runs (60 atoms): 232 to 493 s each on 8 vCPUs (AMD EPYC, Intel Xeon).", "HSE06 relaxation, with a search for lower states, in our DFT code, 5 runs (60 atoms): 218 to 1,265 s each on 8 vCPUs (AMD EPYC, Intel Xeon).", "HSE06 band edges of the host in our DFT code (10 atoms): 26 s on 16 vCPUs (AMD EPYC).", "HSE06 relaxation of the host's own cell in our DFT code (10 atoms): 149 s on 8 vCPUs (Intel Xeon).", "HSE06 band edges of the host in our DFT code (10 atoms): 80 s on 8 vCPUs (Intel Xeon).", "DD-RSH-CAM single point, with a search for lower states, in our DFT code, 2 runs (60 atoms): 368 to 562 s each on 8 vCPUs (AMD EPYC).", "DD-RSH-CAM relaxation, with a search for lower states, in our DFT code, 6 runs (60 atoms): 348 to 4,627 s each on 8 vCPUs (AMD EPYC, Intel Xeon).", "DD-RSH-CAM band edges of the host in our DFT code (10 atoms): 46 s on 16 vCPUs (AMD EPYC).", "DD-RSH-CAM relaxation of the host's own cell in our DFT code (10 atoms): 126 s on 8 vCPUs (AMD EPYC).", "DD-RSH-CAM band edges of the host in our DFT code (10 atoms): 94 s on 8 vCPUs (AMD EPYC).", "HSE06 single point of a reference in our DFT code, 2 runs (1 to 2 atoms): 11 to 18 s each on 8 vCPUs (AMD EPYC).", "r²SCAN single point, with a search for lower states, in our DFT code, 3 runs (60 atoms): 35 to 101 s each on 8 vCPUs (AMD EPYC, Intel Xeon).", "r²SCAN single point of a reference in our DFT code, 2 runs (1 to 2 atoms): 3 to 4 s each on 8 vCPUs (AMD EPYC)."]}